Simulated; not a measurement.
{"step": "Ir(acac)2* → Ir(acac)* + acac*", "abbreviations": {"acac": "acetylacetonate, C5H7O2"}, "face": "IrSi(011)", "about": "Part of a network of reactions for the thermal atomic layer deposition of IrSi on itself. The slab was cut from the crystal at rev-vdW-DF2's lattice (a = 5.556, b = 3.295, c = 6.265 Å), and is 7.4 Å thick, with its lowest 50% of atoms held and Si outermost. In rev-vdW-DF2 it had the lowest surface energy, by only 1 to 3%, of 38 endings of 9 low-index faces that aren't polar, each in its smallest cell, at chemical potentials midway between those of the film's equilibria with its two neighbouring solids. In rev-vdW-DF2's tests of this slab with Cl, CO and an adatom, a finer k-mesh than the energies' moved an energy of adsorption by up to 0.03 eV (1.6%), and more held layers by 0.07 eV (4.1%), where the percentages are of those energies' mean size.", "method": "Plane-wave PAW DFT in our DFT code. rev-vdW-DF2 made the structures and vibrations, from starts that learned potentials proposed, and r²SCAN+rVV10, optB88-vdW and RPBE are single points on those structures. optB88-vdW is close kin to rev-vdW-DF2, so their agreement shows little, and RPBE has no dispersion, so it binds large fragments too weakly. A star marks what is adsorbed. Each fragment is alone in its cell on a clean face, where a film that grows is crowded and rough. Energies are electronic, with no zero-point energy unless they say so. The slab is Ir48Si48, with its lowest 48 atoms held, in a cell of 1.57 nm² by 25 Å, with a dipole correction. Its k-mesh is 2×2 shifted for structures and 2×2 shifted for energies, which are extrapolated from a Gaussian smearing of 0.2 eV. Each energy had a search for lower electronic states. rev-vdW-DF2's also tested for a magnet, and the other methods have spin only where it found one. Wavenumbers are with the slab held still, so by the reduced mass the stretch of a bond to one of its atoms is too low, by up to about half where that atom is much the lighter. Reactants and products are each at their lowest found, and apart, from runs that aren't among those timed here. Atoms count as bonded within 1.22 times the sum of their covalent radii plus 0.1 Å, and hollows of different stacking aren't told apart.", "search": "The learned potential PET-MAD began 32 scans, and refined the lowest, which it also tried at 24 other places. Another learned potential climbed from 32 copies of the lowest tops. DFT tried 2 of the lowest paths, and a lower one may exist. Moves between sites and conformers are taken to be faster than the step. One calculator jumped between all these structures, which is the likely cause of any warning on its trajectory's energy.", "known_errors": ["Against 15 barriers of small molecules on Ru, Rh, Ir and NiAl, derived from measurements (three are those of functionals that match molecular beams, one of them RPBE), the mean absolute error was 0.41 eV (46% of the mean size) in rev-vdW-DF2, 0.50 (55%) in r²SCAN+rVV10, 0.35 (39%) in optB88-vdW and 0.16 (18%) in RPBE. On average rev-vdW-DF2 put the 7 from the gas 0.56 eV (77%) too low, the 5 splittings on the surface 0.29 eV (31%) too low and the 3 recombinations 0.28 eV (22%) too high. In rev-vdW-DF2, 29 differences between them of over 0.2 eV (0.87 on average) were 58% off, and 86% had the right sign. So rev-vdW-DF2 missed our pass mark (0.2 eV and 25%, with differences under 50% off and 85% right in sign). RPBE met it. Trends between faces are barely tested. No measured case had a halogen, a precursor or a large ligand, or was on Mo or a silicide.", "In all 26 whole reactions that were checked against tabulated enthalpies (of metal halides, carbonyls and RuO₄), all four methods put the way from the gaseous precursor to the film too far uphill, by a mean 1.6 to 1.9 eV a molecule (47% to 57% of the mean size). Their spread doesn't show this error, and how it's shared among the steps is unknown.", "A random 162 steps were searched again on PET-MAD alone, about three times as hard and from another seed. In rev-vdW-DF2 its top was over 0.1 eV lower (about 14% of a typical barrier) in 24, and that much higher in 11. Only 10 of the lower ones were converged saddles that lead to the products, and those were at most 0.5 eV lower.", "As a test of the program alone, VASP made r²SCAN+rVV10 single points on the same structures for 1099 steps of smaller fragments without spin. Its barriers differed from our DFT code's by a mean 0.004 eV (0.6% of their mean size), and by at most 0.03."], "outcome": "The top is a saddle that was converged on DFT's forces, with a negative curvature along its mode. DFT relaxations from its two sides gave the structures before and after it. Those could stop at 0.05 eV/Å, so either may be a shelf and no true minimum.", "top_above_the_reactants_eV": {"rev-vdW-DF2": 0.51, "r²SCAN+rVV10": 0.65, "optB88-vdW": 0.46, "RPBE": 0.36, "range": "0.29 eV, 59% of their mean size (0.19 eV without RPBE)"}, "reaction_energy_eV": {"rev-vdW-DF2": -0.49, "r²SCAN+rVV10": -0.57, "optB88-vdW": -0.28, "RPBE": -0.07, "range": "0.50 eV, 142% of their mean size (0.29 eV without RPBE)", "signs": "agree"}, "rates": {"about": "By transition-state theory, at kT/h over the highest in free energy of the top and the two sides, with no tunnelling, diffusion or count of equivalent paths. Where two fragments meet, a constant is per site, and is to be multiplied by both coverages. The adsorbate's atoms vibrate harmonically on a rigid slab, with imaginary modes and those under 50 cm⁻¹ raised to that, which understates the entropy of what is loosely bound.", "°C": [200, 300, 400], "forward": {"rev-vdW-DF2_zero_point_change_to_the_top_eV": -0.01, "rev-vdW-DF2_prefactor_over_the_top_at_300_°C_per_s": "7.0e+12", "log10_rate_constant_per_s": {"rev-vdW-DF2": [7.5, 8.5, 9.1], "r²SCAN+rVV10": [6.0, 7.2, 8.1], "optB88-vdW": [8.1, 8.9, 9.5], "RPBE": [9.1, 9.8, 10.3], "range": [3.1, 2.6, 2.2], "range_without_RPBE": [2.1, 1.7, 1.4]}}, "backward": {"rev-vdW-DF2_zero_point_change_to_the_top_eV": -0.01, "rev-vdW-DF2_prefactor_over_the_top_at_300_°C_per_s": "8.4e+14", "log10_rate_constant_per_s": {"rev-vdW-DF2": [4.3, 6.2, 7.6], "r²SCAN+rVV10": [2.0, 4.3, 6.0], "optB88-vdW": [7.1, 8.6, 9.6], "RPBE": [10.4, 11.3, 11.9], "range": [8.4, 7.0, 5.9], "range_without_RPBE": [5.1, 4.3, 3.6]}}}, "in_rev-vdW-DF2": {"apart": {"Ir(acac)2*": "Ir to 4 Ir and 2 Si; O to 1 Si (×2)", "Ir(acac)*": "Ir to 4 Ir and 2 Si; O to 1 Si", "acac*": "C to 1 Ir (×3); O to 1 Si (×2)"}, "along_the_path": {"before": {"eV_against_the_top_on_the_structures_mesh": -0.51, "parting_Ir1–O15_Å": 2.1, "bonded": "Ir to 4 Ir and 2 Si; O to 1 Si (×2)"}, "top": {"eV_against_the_top_on_the_structures_mesh": 0.0, "parting_Ir1–O15_Å": 3.24, "bonded": "Ir to 4 Ir and 2 Si; O to 1 Si (×2)"}, "after": {"eV_against_the_top_on_the_structures_mesh": -0.24, "parting_Ir1–O15_Å": 3.83, "bonded": "Ir to 4 Ir and 2 Si; O to 1 Si (×3)"}}, "at_the_top": {"bonds_to_the_slab_Å": {"Ir1–Si(s)": [2.25, 2.42], "Ir1–Ir(s)": [2.6, 2.78, 2.84, 2.89], "O7–Si(s)": [1.72], "O29–Si(s)": [1.72]}, "own_bonds_Å": {"C2–C6": 1.49, "C6–O7": 1.33, "C6–C8": 1.37, "C8–C10": 1.44, "C10–C11": 1.51, "C10–O15": 1.25, "C16–C20": 1.5, "Ir1–O21": 2.06, "C20–O21": 1.27, "C20–C22": 1.43, "C22–C24": 1.38, "C24–C25": 1.49, "C24–O29": 1.33}, "bader_charge_e": -2.13, "bader_charges_e": {"Ir1": -0.51, "C2": 0.03, "C6": 0.62, "O7": -1.34, "C8": -0.04, "C10": 0.88, "C11": -0.01, "O15": -1.12, "C16": -0.01, "C20": 0.79, "O21": -1.09, "C22": -0.04, "C24": 0.65, "C25": 0.01, "O29": -1.34}, "work_function_eV": {"clean": 4.95, "with_it": 3.92}, "d_band_centre_of_the_bonded_atoms_when_clean_eV": -2.11, "largest_move_of_a_slab_atom_Å": 0.48, "wavenumbers_cm-1": "31i 39 48 52 69 72 84 100 103 107 113 117 128 132 136 137 153 161 178 190 209 244 269 306 354 379 381 433 453 494 501 523 551 604 609 630 654 782 790 913 914 917 927 986 992 1000 1000 1003 1007 1013 1013 1158 1166 1224 1233 1325 1330 1334 1346 1347 1360 1388 1403 1405 1409 1411 1423 1425 1430 1458 1507 1543 1600 2871 2902 2921 2929 2977 2980 2985 2999 3039 3042 3045 3046 3097 3100", "structure_Å": "Ir1 0.00 0.00 0.77; C2 0.82 -6.40 3.58; H3 0.98 -7.21 2.85; H4 1.81 -6.10 3.94; H5 0.21 -6.76 4.41; C6 0.18 -5.24 2.88; O7 0.95 -4.73 1.91; C8 -1.04 -4.73 3.22; H9 -1.58 -5.21 4.04; C10 -1.57 -3.51 2.66; C11 -2.82 -2.93 3.27; H12 -3.69 -3.33 2.71; H13 -2.82 -1.84 3.15; H14 -2.94 -3.20 4.33; O15 -1.04 -2.93 1.70; C16 2.01 2.17 2.89; H17 1.00 2.35 3.30; H18 2.77 2.66 3.51; H19 2.02 2.62 1.88; C20 2.25 0.70 2.77; O21 1.31 -0.06 2.36; C22 3.52 0.14 3.12; H23 4.20 0.76 3.70; C24 4.01 -1.08 2.69; C25 5.39 -1.54 3.01; H26 5.89 -0.89 3.75; H27 5.36 -2.58 3.37; H28 5.98 -1.54 2.08; O29 3.33 -1.90 1.90; Si(s) 0.14 -0.03 -1.65; Ir(s) 0.87 -2.23 -0.85; Ir(s) 0.34 2.31 -0.84; Ir(s) 2.39 0.36 -0.60; Ir(s) -1.77 -1.26 -0.66; Si(s) -1.82 1.28 0.38; Si(s) 0.54 -4.40 0.27; Si(s) 3.11 -1.87 0.19"}}, "run_times": ["a search for a fragment's poses with the learned potential PET-MAD (125 atoms): 1,557 s on 16 vCPUs (AMD EPYC).", "a search for a step's saddles with the learned potential PET-MAD (125 atoms): 3,591 s on 16 vCPUs (Intel Xeon).", "rev-vdW-DF2 search for a saddle and its ends in our DFT code, with the learned potential PET-MAD choosing the steps (125 atoms): 2,326 s on 16 vCPUs (Intel Xeon).", "rev-vdW-DF2 relaxation of a slab in our DFT code (96 atoms): 55 s on 16 vCPUs (AMD EPYC).", "rev-vdW-DF2 single point on a slab in our DFT code, with a search for lower electronic states, 3 runs (96 to 125 atoms): 29 to 669 s each on 16 vCPUs (AMD EPYC, Intel Xeon).", "r²SCAN+rVV10 single point on a slab in our DFT code, with a search for lower electronic states, 2 runs (96 to 125 atoms): 116 to 206 s each on 16 vCPUs (AMD EPYC).", "optB88-vdW single point on a slab in our DFT code, with a search for lower electronic states, 2 runs (96 to 125 atoms): 31 to 42 s each on 16 vCPUs (AMD EPYC).", "RPBE single point on a slab in our DFT code, with a search for lower electronic states, 2 runs (96 to 125 atoms): 21 to 71 s each on 16 vCPUs (AMD EPYC, Intel Xeon).", "searches for saddles and their ends with a learned potential, and not DFT (125 atoms): 49 s on one shared H100.", "rev-vdW-DF2 force constants of an adsorbate by finite differences in our DFT code, 5 runs (125 atoms): 731 to 2,690 s each on 16 vCPUs (AMD EPYC, Intel Xeon)."]}